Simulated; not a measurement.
{"formula": "BaInBrCl2", "space_group": "P2_1/m", "property": "effective masses", "method": {"name": "r²SCAN+rVV10 without spin–orbit coupling or phonons, as the bare bands' conductivity masses, averaged over each edge's carriers at 300 K", "program": "The DFT code and BoltzTraP2 26.3.1", "known_error": "In our tests against HSE06 with spin–orbit coupling, r²SCAN's mean masses were 8% off for the electrons of 12 semiconductors and 13% off for the holes of nine, which were mostly too light."}, "notes": ["A carrier's mass is the harmonic mean over directions.", "The distance to the next band is the least at one k-point, among the states within 0.1 eV of the edge.", "Spin–orbit coupling on its heavy atoms can change the masses markedly.", "Coordinates of k are in the reciprocal axes of the conventional cell.", "The remaining notes are on the crystal's structure and ground state.", "The gap of a halide in r²SCAN+rVV10 is typically 25 to 35% too narrow, by our tests."], "caution": "Some of these results are doubtful; see the notes after them.", "values": {"electron_mass_mₑ": 1.1, "electron_masses_by_direction_mₑ": {"normal to the bc plane": 0.55, "along b": 1.2, "along c": 7.4}, "electron_density_of_states_mass_mₑ": 2.7, "effective_density_of_conduction_states_at_300_K_per_cm3": 1.1e+20, "conduction_bottom_at": "zone-boundary point k = (0.5, 0, −0.5)", "distance_to_the_next_conduction_band_eV": 0.07, "hole_mass_mₑ": 2.9, "hole_masses_by_direction_mₑ": {"at 2° from the normal to the bc plane": 1.4, "along b": 5.8, "at 2° from c": 7.9}, "hole_density_of_states_mass_mₑ": 6.8, "effective_density_of_valence_states_at_300_K_per_cm3": 4.4e+20, "valence_top_at": "near k = (0.5, 0.43, −0.5)", "distance_to_the_next_valence_band_eV": 0.0}, "structure": {"cell": {"a": 6.898, "b": 5.253, "c": 9.221, "beta": 93.41}, "sites": [["Ba", "2e", 0.2849, 0.25, 0.3958], ["In", "2e", 0.7165, 0.25, 0.0455], ["Br", "2e", 0.8201, 0.25, 0.4011], ["Cl", "2e", 0.1439, 0.25, 0.0759], ["Cl", "2e", 0.5295, 0.25, 0.7083]], "relaxed_in": "r²SCAN+rVV10", "starting_structure": "a calculated one from the Alexandria database"}, "ground_state": {"method": "r²SCAN+rVV10", "program": "dft", "energy_above_hull_meV_per_atom": 109, "magnetic_order": "none"}, "notes_on_the_results": {"notes": ["HSE06 puts the conduction bottom near k = (0.5, 0.33, −0.49), so the electrons' masses may differ from these.", "The remaining notes are on the crystal's structure and ground state.", "The crystal's relaxation moved far from the starting structure."]}, "run_times": {"this_property": ["r²SCAN+rVV10 single point with band energies, 6 runs (10 atoms, 32 k-points): from 6 s (bands at 52 k-points) to 46 s (bands at 206 k-points) on 16 vCPUs, summing to 86 s.", "r²SCAN+rVV10 single point with band energies (10 atoms, 32 k-points, bands at 1 k-point): 5 s on 4 vCPUs (AMD EPYC).", "BoltzTraP2, band interpolation and Boltzmann transport (10 atoms, 4 bands, 755 irreducible k-points): 39 s on 4 vCPUs (AMD EPYC).", "Together these used 26 vCPU-minutes."]}}